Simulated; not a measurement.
{"formula": "Li3AlH6", "space_group": "R-3", "property": "Seebeck coefficient against doping and temperature", "of": {"carriers": "holes"}, "method": {"name": "Boltzmann equation at a constant relaxation time, on r²SCAN's bands with spin–orbit coupling", "program": "The DFT code and BoltzTraP2 26.3.1", "known_error": "In our only tests with gaps over 1 eV in r²SCAN, on three oxides and TiCoSb, whose gaps reach 2.2 eV, it fell short of all 14 measured coefficients, typically by a third."}, "notes": ["BoltzTraP2 interpolated the bands from 551 k-points that symmetry leaves distinct, and misses further points near the edges by about 2 meV.", "Each mass is that of one parabolic band with as many holes and the same conductivity or Seebeck coefficient.", "The values without an axis are for grains of all orientations side by side.", "While one sign of carrier conducts, the coefficient depends on how the relaxation time changes with energy, and not on its length. The second set of values has scattering in proportion to the density of states, which in doped crystals missed measurements by more, nearly always falling short, and sometimes had the wrong sign.", "Doping only moves the Fermi level in the static crystal's bands, which is crude at 10²¹ per cm³. Phonon drag and polarons are left out, and whether the crystal can be so doped or so heated isn't calculated.", "The remaining notes are on the crystal's structure and ground state.", "The gap in r²SCAN is typically 20 to 30% too narrow, by our tests."], "caution": "Some of these results are doubtful; see the notes after them.", "values": {"net_doping_per_cm3": [1e+18, 1e+19, 1e+20, 1e+21], "seebeck_coefficient_microvolt_per_K": {"300 K": [670, 472, 276, 101], "600 K": [748, 550, 352, 162], "900 K": [791, 592, 394, 200]}, "seebeck_coefficient_with_scattering_by_density_of_states_microvolt_per_K": {"300 K": [634, 437, 244, 81], "600 K": [718, 520, 323, 138], "900 K": [762, 564, 366, 175]}, "seebeck_coefficient_by_axis_microvolt_per_K": {"a": {"300 K": [670, 472, 277, 105], "600 K": [752, 553, 356, 166], "900 K": [794, 596, 398, 203]}, "c": {"300 K": [670, 472, 275, 93], "600 K": [740, 542, 344, 153], "900 K": [782, 584, 386, 192]}}, "conductivity_over_relaxation_time_1e18_per_ohm_m_s": {"300 K": [0.021, 0.21, 2.1, 21], "600 K": [0.021, 0.21, 2.1, 20], "900 K": [0.02, 0.2, 2.0, 20]}, "conductivity_over_relaxation_time_by_axis_1e18_per_ohm_m_s": {"a": {"300 K": [0.022, 0.22, 2.1, 22], "600 K": [0.022, 0.22, 2.2, 22], "900 K": [0.021, 0.21, 2.1, 21]}, "c": {"300 K": [0.02, 0.2, 2.0, 19], "600 K": [0.019, 0.19, 1.9, 18], "900 K": [0.018, 0.18, 1.8, 17]}}, "fermi_level_below_the_valence_band_top_eV": {"300 K": [-0.14, -0.08, -0.02, 0.08], "600 K": [-0.33, -0.21, -0.09, 0.06], "900 K": [-0.54, -0.36, -0.18, 0.03]}, "conductivity_mass_in_electron_masses": {"300 K": [1.3, 1.3, 1.3, 1.4], "600 K": [1.4, 1.4, 1.4, 1.4], "900 K": [1.4, 1.4, 1.4, 1.4]}, "seebeck_mass_in_electron_masses": {"300 K": [3.9, 3.9, 3.9, 3.7], "600 K": [3.6, 3.6, 3.6, 3.4], "900 K": [3.3, 3.3, 3.3, 3.2]}, "highest_power_factor_over_relaxation_time_1e10_W_per_m_K2_s": {"300 K": 23, "600 K": 53, "900 K": 79}, "doping_at_that_power_factor_per_cm3": {"300 K": 5e+20, "600 K": 1e+21, "900 K": 1e+21}, "seebeck_coefficient_at_that_power_factor_microvolt_per_K": {"300 K": 146, "600 K": 162, "900 K": 200}, "gap_of_these_bands_eV": 4.19}, "structure": {"cell": {"a": 7.984, "c": 9.411}, "sites": [["Li", "18f", 0.0431, 0.2685, 0.2078], ["Al", "3a", 0, 0, 0], ["Al", "3b", 0, 0, 0.5], ["H", "18f", 0.0227, 0.1828, 0.8883], ["H", "18f", 0.027, 0.195, 0.4003]], "relaxed_in": "r²SCAN", "starting_structure": "a measured one, of the deuterated compound, from the Crystallography Open Database"}, "ground_state": {"method": "r²SCAN", "program": "dft", "energy_above_hull_meV_per_atom": 0, "magnetic_order": "none"}, "notes_on_the_results": {"notes": ["The bands have a gap of 4.19 eV, against a gap of 4.22 eV without spin–orbit coupling.", "Within 0.3 eV of their top, the valence bands have maxima at a point near k = (0.15, 0.82, 0.37) (6 valleys) and at the zone-boundary point k = (0, 1, 0.5) (one valley, shared by 2 bands, 0.15 eV lower). Here k is in the reciprocal axes of the conventional cell. Valleys with a barrier of under 15 meV between them count as one.", "The highest power factor is sought among the dopings of 10¹⁷ to 10²¹ per cm³ that give the coefficient the carriers' own sign, and leave the Fermi level within 0.5 eV of the gap. At 600 and 900 K it is still rising at one of those limits."]}, "run_times": {"this_property": ["r²SCAN+SOC single point with band energies, 3 runs (20 atoms, 54 k-points): from 6 s (bands at 46 k-points) to 15 s (bands at 285 k-points) on 16 vCPUs (AMD EPYC), summing to 32 s.", "BoltzTraP2, band interpolation and Boltzmann transport (20 atoms, 8 bands, 551 irreducible k-points): 8 s on 4 vCPUs (AMD EPYC).", "BoltzTraP2, band interpolation and search for valleys (20 atoms, 8 bands, 551 irreducible k-points): 6 s on 4 vCPUs (AMD EPYC).", "Together these used 9.5 vCPU-minutes."]}}